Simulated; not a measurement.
{"formula": "Ca2MgNpN4", "space_group": "I4/mmm", "property": "lattice thermal conductivity", "of": {"temperature_K": 300}, "method": {"name": "the phonons' Boltzmann equation with three-phonon, four-phonon and isotope scattering but none by spins, and wave-like tunnelling between branches, on forces from r²SCAN", "program": "The DFT code, phono3py 4.13 and FourPhonon 1.3, with our own scripts for the force constants", "known_error": "In our test of r²SCAN near 300 K on 44 crystals that are bonded in three dimensions, it lay typically 13% above single crystals' measured values and 50% above polycrystals', and one in ten was off by a factor of 2. None of those was a metal or a magnet, or held hydrogen."}, "notes": ["The crystal is taken as perfectly ordered, and any mixing of its elements on one kind of site, as in a solid solution, would usually lower the conductivity, and greatly if their masses differ widely.", "The conductivity is a mean over directions, for the perfect lattice as it is at 0 K, whether or not that survives to this temperature.", "The force constants were fitted to the forces in 48 randomly displaced supercells, with Born charges found by perturbation theory with PBEsol+U, on the crystal as relaxed in that, with a U of 4 eV on Np.", "The strongest bonds set the cubic forces' share, which says little of a loosely held atom.", "The carriers' medians are weighted by the heat that each mode carries, and that of the free path needn't be the product of the other two. These medians follow whichever modes still carry the heat, so more scattering can raise them.", "Branches are counted from the lowest at each wavevector.", "The phonons' mesh has 1,210 wavevectors, and a listed mode's share of the heat is that of all its equivalent wavevectors together. The modes nearest Γ also stand for the longer waves that the mesh misses, so their shares, and those of the lowest frequencies, depend on the mesh.", "Tunnelling between branches is in the conductivity, and is left out of the shares of the heat and of the medians.", "An element's sites are numbered in the order in which the structure lists them.", "The heat capacity and the diffusivity too are the vibrations' alone.", "Np is taken as one isotope, and the defects that radioactive decay leaves in a real crystal, which lower its conductivity, are left out.", "Wavevectors q are in the reciprocal axes of the conventional cell.", "The vibrations are calculated without spin–orbit coupling, which can shift them with such heavy atoms.", "We haven't tested the vibrations of any compound of Np, Pu, Am or Cm against measurement.", "The remaining notes are on the crystal's structure and ground state.", "A partly filled 5f shell has several states in r²SCAN, and a calculation can end in one that is up to 0.1 eV per atom above the lowest, with another gap and another ranking of the magnetic orders.", "The ground state's moments on neptunium are the spins alone, without the orbital moments that spin–orbit coupling brings. The real moments on neptunium, and their order, may be quite different, or they may vanish.", "r²SCAN puts the filled 5f levels of neptunium too high and the empty ones too low, so the real gap may be much wider than r²SCAN's.", "With spin–orbit coupling a gap in r²SCAN is usually too narrow, so it needn't be nearer the real one than the gap without.", "r²SCAN can choose the wrong magnetic order, or give one to a crystal that really has none."], "structure": {"cell": {"a": 4.66, "c": 10.164}, "sites": [["Ca", "4d", 0, 0.5, 0.25], ["Mg", "2a", 0, 0, 0], ["Np", "2b", 0, 0, 0.5], ["N", "4c", 0, 0.5, 0], ["N", "4e", 0, 0, 0.3046]], "relaxed_in": "r²SCAN", "starting_structure": "a calculated one, made by putting other elements into a structure from the Materials Project or the Crystallography Open Database and relaxing it with the learned potential PET-OMat"}, "values": {"conductivity_W_per_m_K": 9.8, "conductivity_by_axis_W_per_m_K": {"a": 10, "b": 10, "c": 9.2}, "isotopically_pure_conductivity_W_per_m_K": 9.9, "conductivity_in_100_nm_grains_W_per_m_K": 5.5, "frequency_below_which_heat_is_carried_in_100_nm_grains_cm-1": {"50%": 96, "90%": 364}, "percent_of_heat_by_the_lowest_three_branches_in_100_nm_grains": 63, "lattice_thermal_diffusivity_mm2_per_s": 4.1, "isochoric_heat_capacity_MJ_per_m3_K": 2.42, "heat_carriers": {"median_free_path_nm": 65, "median_speed_km_per_s": 3.7, "median_lifetime_ps": 18, "percent_of_heat_capacity_that_carries_half_the_heat": 0.5}, "frequency_below_which_heat_is_carried_cm-1": {"50%": 61, "90%": 259}, "percent_of_heat_by_frequency_cm-1": {"0 to 50": 33, "50 to 100": 39, "100 to 150": 10, "150 to 200": 3, "200 to 250": 3, "250 to 300": 3, "300 to 350": 1, "350 to 400": 2, "over 400": 4}, "percent_of_heat_by_branch": {"1": 22, "2": 39, "3": 17, "4": 5, "5": 2, "6": 1, "7 to 24": 14}, "modes_that_carry_the_most_heat": [{"branch": 1, "at": "q = (1/11, 0, 0)", "equivalent_wavevectors": 4, "frequency_cm-1": 26, "speed_km_per_s": 3.9, "lifetime_ps": 220, "percent_of_heat": 8.4}, {"branch": 2, "at": "q = (1/11, 0, 0)", "equivalent_wavevectors": 4, "frequency_cm-1": 26, "speed_km_per_s": 4.0, "lifetime_ps": 180, "percent_of_heat": 6.9}, {"branch": 2, "at": "q = (1/11, 0, 1/5)", "equivalent_wavevectors": 8, "frequency_cm-1": 37, "speed_km_per_s": 3.9, "lifetime_ps": 85, "percent_of_heat": 5.4}, {"branch": 3, "at": "q = (1/11, 0, 1/5)", "equivalent_wavevectors": 8, "frequency_cm-1": 57, "speed_km_per_s": 5.9, "lifetime_ps": 21, "percent_of_heat": 3.0}, {"branch": 2, "at": "q = (0, 0, 1/5)", "equivalent_wavevectors": 2, "frequency_cm-1": 26, "speed_km_per_s": 3.9, "lifetime_ps": 140, "percent_of_heat": 2.5}, {"branch": 1, "at": "q = (0, 0, 1/5)", "equivalent_wavevectors": 2, "frequency_cm-1": 26, "speed_km_per_s": 3.9, "lifetime_ps": 140, "percent_of_heat": 2.5}, {"branch": 3, "at": "q = (1/11, 1/11, 1/5)", "equivalent_wavevectors": 8, "frequency_cm-1": 72, "speed_km_per_s": 5.9, "lifetime_ps": 20, "percent_of_heat": 2.5}, {"branch": 2, "at": "q = (1/11, 1/11, 0)", "equivalent_wavevectors": 4, "frequency_cm-1": 37, "speed_km_per_s": 3.9, "lifetime_ps": 80, "percent_of_heat": 2.5}], "heat_capacity_weighted_anharmonic_linewidth_percent_of_frequency": 3.5, "cubic_forces_at_classical_thermal_displacements_percent_of_harmonic": 12, "four_phonon_percent_of_heat_carrying_phonons_scattering": 8, "tunnelling_percent_of_conductivity": 4}, "ground_state": {"method": "r²SCAN", "program": "dft", "energy_above_hull_meV_per_atom": 46, "magnetic_order": "antiferromagnetic"}, "notes_on_the_results": {"notes": ["The forces are those of the antiferromagnetic state that was calculated, at 0 K. Its spins then have less symmetry than the crystal, so the fit averages the force constants over their domains, and misses the harmonic forces by 1.0%. Heat that the spins carry is left out, and so is their scattering of phonons. That scattering would lower the lattice's part, above all where the spins are disordered. In our test at 300 K, MnF₂, MnO and MnTe, and NiO and Fe₂O₃ with a U, came out at 0.7 to 1.4 times their measured conductivities, but Cr₂O₃ at 3.4 times.", "The conductivity would be 12% higher without four-phonon scattering, and 1% lower in the relaxation-time approximation.", "Our own correction for the longest sound waves, which phono3py's mesh samples poorly, gives 15% of the conductivity.", "The grains' walls are taken to scatter every phonon. The conductivity in grains includes 0.37 W/(m K) of tunnelling, which was calculated again with the walls' scattering added to the modes' widths.", "Tunnelling isn't calculated again for the mean values without four-phonon scattering and with one isotope of each element, but is held at 0.36 W/(m K).", "By the fitted force constants, the lowest optical mode at Γ is 115 cm⁻¹, moving the atoms mostly along c, with 82% of its kinetic energy on Mg and 10% on Np; and the lowest mode of the waves that double the cell, at q = (1/2, 1/2, 0), is 88 cm⁻¹, moving the atoms mostly perpendicular to c, with 98% of its kinetic energy on N (98% on N1). A mode can be low because its atoms are heavy, so these shares needn't show which atom is held most loosely.", "A separate calculation of its harmonic spectrum, by frozen waves, found no imaginary mode at its own wavevectors."]}, "run_times": {"this_property": ["Drawing of randomly displaced supercells: 1 s on 4 vCPUs (Intel Xeon).", "r²SCAN single point, 52 runs (spin-polarised): from 55 s (48 atoms, 2×2×2 k-mesh) to 5.1 min (80 atoms, 9 k-points) on 16 vCPUs, summing to 2.1 h.", "PBEsol+U single point, 5 runs (16 atoms, spin-polarised): from 16 s (36 k-points, light settings) to 96 s (192 k-points) on 4 vCPUs (Intel Xeon), summing to 3.0 min.", "PBEsol+U search for the lowest filling of the orbitals, 2 runs (16 atoms, 3×3×3 k-mesh, spin-polarised, light settings): 14 to 17 s each on 4 vCPUs (Intel Xeon).", "PBEsol+U relaxation (16 atoms, 48 k-points, spin-polarised, 8 steps): 2.9 min on 4 vCPUs (Intel Xeon).", "PBEsol+U single point with band energies, 2 runs (16 atoms, 192 k-points, spin-polarised): 18 s (bands at 50 k-points) and 31 s (bands at 58 k-points) on 16 vCPUs (Intel Xeon).", "PBEsol+U DFPT permittivity and Born charges with their ground state (16 atoms, 72 k-points, 288-point k-mesh for the field's response in a reduced basis, spin-polarised): 3.3 min on 16 vCPUs (Intel Xeon).", "phono3py and FourPhonon, phonon Boltzmann transport with three-phonon scattering and randomly sampled four-phonon processes, after a fit of force constants to given forces (8 atoms, 1,210 three-phonon q-points): 2.4 min on 16 vCPUs (Intel Xeon).", "Together these used 36 vCPU-hours."]}}